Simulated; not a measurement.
{"series": "surface segregation, as the crystal changes (dopant: N; its sublattice: anion sites; face: (110); cover: none)", "what_changes": "the crystal", "about": "These values are gathered from the members' own records, and the series may have further members that aren't given here. A pair of members is compared in the methods that have both. The methods disagree on it if two put it in opposite orders, each by more than any stated margin, and it's otherwise too close to tell if one is within that margin. Signs are counted likewise. A percentage is null where the mean size is within the margin. Agreement between methods doesn't show that they're right.", "quantities": [{"quantity": "the segregation energy from a deep layer to the lowest site in the outermost layer of the atoms that it replaces, with any cover left in place, in eV", "methods_and_checks": ["Plane-wave PAW DFT on slabs in the DFT code, with no zero-point terms. The structures were relaxed with r²SCAN+rVV10, and any other method is a single point on those. This sort of step missed our check against measurements. Against 6 measured segregation enthalpies on Si(001) and Ge(001), r²SCAN+rVV10 was off by 0.29 eV on average (53% of their mean size), and too low in 4. On the same structures the error was 0.30 eV (53%) in HSE06-D3(BJ), 0.26 eV (47%) in rev-vdW-DF2, 0.28 eV (51%) in RPBE. Of 9 differences over 0.3 eV between those cases, r²SCAN+rVV10 had the right sign in 8, and was off by 0.39 eV (72%) on average. The references are all one laboratory's, from growth that may not have reached equilibrium, and no compound was checked. RPBE has no dispersion term, so can put a state that dispersion binds, as it does a large adsorbed molecule, far too high. The methods' agreement is therefore also counted without it. "], "members": [{"member": "AlAs", "r²SCAN+rVV10": -0.51, "HSE06-D3(BJ)": -0.56, "rev-vdW-DF2": -0.35, "RPBE": -0.36, "ωB97M-V": -0.47}, {"member": "AlSb", "r²SCAN+rVV10": -0.97, "HSE06-D3(BJ)": -1.07, "rev-vdW-DF2": -0.74, "RPBE": -0.82, "ωB97M-V": -1.02}, {"member": "GaAs", "r²SCAN+rVV10": -0.29, "HSE06-D3(BJ)": -0.41, "rev-vdW-DF2": -0.11, "RPBE": -0.14, "ωB97M-V": -0.29}, {"member": "GaP", "r²SCAN+rVV10": -0.25, "HSE06-D3(BJ)": -0.35, "rev-vdW-DF2": -0.13, "RPBE": -0.14, "ωB97M-V": -0.2}, {"member": "GaSb", "r²SCAN+rVV10": -0.75, "HSE06-D3(BJ)": -0.92, "rev-vdW-DF2": -0.47, "RPBE": -0.54}, {"member": "InAs", "r²SCAN+rVV10": 0.09, "HSE06-D3(BJ)": -0.05, "rev-vdW-DF2": 0.18, "RPBE": 0.13, "ωB97M-V": 0.04}, {"member": "InP", "r²SCAN+rVV10": 0.05, "HSE06-D3(BJ)": -0.07, "rev-vdW-DF2": 0.11, "RPBE": 0.06, "ωB97M-V": 0.05}, {"member": "InSb", "r²SCAN+rVV10": -0.19, "HSE06-D3(BJ)": -0.39, "rev-vdW-DF2": -0.04, "RPBE": -0.12}], "agreement": {"margin": 0.03, "all methods but RPBE": {"on_each_member's_sign": {"agree": 6, "disagree": 2}, "on_each_pair's_order": {"agree": 24, "disagree": 1, "too_close_to_tell": 3}}, "all methods": {"on_each_member's_sign": {"agree": 6, "disagree": 2}, "on_each_pair's_order": {"agree": 24, "disagree": 1, "too_close_to_tell": 3}}, "HSE06-D3(BJ) against r²SCAN+rVV10": {"on_each_member's_sign": {"agree": 6, "disagree": 2}, "on_each_pair's_order": {"agree": 25, "disagree": 1, "too_close_to_tell": 2}, "mean_difference": -0.125, "mean_absolute_difference_as_percent_of_the_mean_size": 32.3, "mean_absolute_difference_in_changes_between_members_as_percent_of_their_mean_size": 12.2}, "rev-vdW-DF2 against r²SCAN+rVV10": {"on_each_member's_sign": {"agree": 8, "disagree": 0}, "on_each_pair's_order": {"agree": 27, "disagree": 0, "too_close_to_tell": 1}, "mean_difference": 0.159, "mean_absolute_difference_as_percent_of_the_mean_size": 41.0, "mean_absolute_difference_in_changes_between_members_as_percent_of_their_mean_size": 19.6}, "ωB97M-V against r²SCAN+rVV10": {"on_each_member's_sign": {"agree": 6, "disagree": 0}, "on_each_pair's_order": {"agree": 14, "disagree": 0, "too_close_to_tell": 1}, "mean_difference": -0.00167, "mean_absolute_difference_as_percent_of_the_mean_size": 8.8, "mean_absolute_difference_in_changes_between_members_as_percent_of_their_mean_size": 11.0}, "RPBE against r²SCAN+rVV10": {"on_each_member's_sign": {"agree": 8, "disagree": 0}, "on_each_pair's_order": {"agree": 25, "disagree": 0, "too_close_to_tell": 3}, "mean_difference": 0.111, "mean_absolute_difference_as_percent_of_the_mean_size": 28.7, "mean_absolute_difference_in_changes_between_members_as_percent_of_their_mean_size": 18.0}}}, {"quantity": "the segregation energy from a deep layer to the lowest site in the second outermost layer of the atoms that it replaces, with any cover left in place, in eV", "methods_and_checks": ["Plane-wave PAW DFT on slabs in the DFT code, with no zero-point terms. The structures were relaxed with r²SCAN+rVV10, and any other method is a single point on those. This sort of step missed our check against measurements. Against 6 measured segregation enthalpies on Si(001) and Ge(001), r²SCAN+rVV10 was off by 0.29 eV on average (53% of their mean size), and too low in 4. On the same structures the error was 0.30 eV (53%) in HSE06-D3(BJ), 0.26 eV (47%) in rev-vdW-DF2, 0.28 eV (51%) in RPBE. Of 9 differences over 0.3 eV between those cases, r²SCAN+rVV10 had the right sign in 8, and was off by 0.39 eV (72%) on average. The references are all one laboratory's, from growth that may not have reached equilibrium, and no compound was checked. RPBE has no dispersion term, so can put a state that dispersion binds, as it does a large adsorbed molecule, far too high. The methods' agreement is therefore also counted without it. "], "members": [{"member": "AlAs", "r²SCAN+rVV10": -0.37, "HSE06-D3(BJ)": -0.4, "rev-vdW-DF2": -0.34, "RPBE": -0.37, "ωB97M-V": -0.37}, {"member": "AlSb", "r²SCAN+rVV10": -0.62, "HSE06-D3(BJ)": -0.69, "rev-vdW-DF2": -0.56, "RPBE": -0.6, "ωB97M-V": -0.65}, {"member": "GaAs", "r²SCAN+rVV10": -0.34, "HSE06-D3(BJ)": -0.38, "rev-vdW-DF2": -0.27, "RPBE": -0.28, "ωB97M-V": -0.37}, {"member": "GaP", "r²SCAN+rVV10": -0.28, "HSE06-D3(BJ)": -0.31, "rev-vdW-DF2": -0.24, "RPBE": -0.24, "ωB97M-V": -0.3}, {"member": "GaSb", "r²SCAN+rVV10": -0.59, "HSE06-D3(BJ)": -0.66, "rev-vdW-DF2": -0.46, "RPBE": -0.46}, {"member": "InAs", "r²SCAN+rVV10": -0.2, "HSE06-D3(BJ)": -0.23, "rev-vdW-DF2": -0.16, "RPBE": -0.19, "ωB97M-V": -0.24}, {"member": "InP", "r²SCAN+rVV10": -0.18, "HSE06-D3(BJ)": -0.2, "rev-vdW-DF2": -0.15, "RPBE": -0.17, "ωB97M-V": -0.2}, {"member": "InSb", "r²SCAN+rVV10": -0.36, "HSE06-D3(BJ)": -0.41, "rev-vdW-DF2": -0.28, "RPBE": -0.29}], "agreement": {"margin": 0.03, "all methods but RPBE": {"on_each_member's_sign": {"agree": 8, "disagree": 0}, "on_each_pair's_order": {"agree": 22, "disagree": 0, "too_close_to_tell": 6}}, "all methods": {"on_each_member's_sign": {"agree": 8, "disagree": 0}, "on_each_pair's_order": {"agree": 22, "disagree": 0, "too_close_to_tell": 6}}, "HSE06-D3(BJ) against r²SCAN+rVV10": {"on_each_member's_sign": {"agree": 8, "disagree": 0}, "on_each_pair's_order": {"agree": 23, "disagree": 0, "too_close_to_tell": 5}, "mean_difference": -0.0425, "mean_absolute_difference_as_percent_of_the_mean_size": 11.6, "mean_absolute_difference_in_changes_between_members_as_percent_of_their_mean_size": 11.7}, "rev-vdW-DF2 against r²SCAN+rVV10": {"on_each_member's_sign": {"agree": 8, "disagree": 0}, "on_each_pair's_order": {"agree": 22, "disagree": 0, "too_close_to_tell": 6}, "mean_difference": 0.06, "mean_absolute_difference_as_percent_of_the_mean_size": 16.3, "mean_absolute_difference_in_changes_between_members_as_percent_of_their_mean_size": 19.9}, "ωB97M-V against r²SCAN+rVV10": {"on_each_member's_sign": {"agree": 6, "disagree": 0}, "on_each_pair's_order": {"agree": 13, "disagree": 0, "too_close_to_tell": 2}, "mean_difference": -0.0233, "mean_absolute_difference_as_percent_of_the_mean_size": 7.0, "mean_absolute_difference_in_changes_between_members_as_percent_of_their_mean_size": 8.7}, "RPBE against r²SCAN+rVV10": {"on_each_member's_sign": {"agree": 8, "disagree": 0}, "on_each_pair's_order": {"agree": 23, "disagree": 0, "too_close_to_tell": 5}, "mean_difference": 0.0425, "mean_absolute_difference_as_percent_of_the_mean_size": 11.6, "mean_absolute_difference_in_changes_between_members_as_percent_of_their_mean_size": 25.9}}}]}